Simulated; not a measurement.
{"property": "capture of carriers at a defect's level", "host": "β-Ga₂O₃", "formula": "Ga2O3", "space_group": "C2/m", "defect": "Mo on a site of Ga", "symbol": "Mo_Ga", "level": "(+1/0)", "lies_on": "site 2 of Ga's 2 kinds (6 O at a mean 2.00 Å in the crystal)", "series": ["Capture at the levels of Mo_Ga in β-Ga₂O₃", "Capture at the (+1/0) level of Mo_Ga in β-Ga₂O₃, alone and with a neighbouring defect", "Capture at the (+1/0) level of defects on a site of Ga in β-Ga₂O₃", "Capture at the (+1/0) level of Mo on a cation's site, in several hosts"], "method": "Every value is calculated by DFT, and not measured, in our plane-wave PAW DFT code. Each is under its method's name: the screened hybrid HSE06; DD-r²SCAN, which is r²SCAN with a share of 1/ε∞ = 0.265 of unscreened exact exchange; the middle-range hybrid HISS; or plain r²SCAN, whose gap is too narrow. The cell has 170 sites, on r²SCAN's lattice, with one mean-value k-point and smooth cutoffs centred on 510 eV (HSE06 and HISS) and 540 eV (DD-r²SCAN and r²SCAN). Each charge's start came from a search of many sites, shapes and spins in r²SCAN and HSE06, on an earlier build. HSE06 relaxed those starts. To find two states that a downhill path joins, one charge's structure is then given the other charge and relaxed. Each method relaxed both states at those spins, and followed each along the line through the minima, with closed shells kept unpolarised. Lower electronic states were searched for at both minima's structures, and not at the other points. The points take a looser SCF tolerance than the default, which moved a test's energy by under 0.2 meV. Where the carrier leaves its orbital on the defect, the difference of the two curves is extended as a straight line. Levels have Kumagai and Oba's correction (Phys. Rev. B 89, 195205), and count from that method's own band edges. The ions beyond the cell are added, as a second vibration that a point charge displaces, to the relaxation energies, Huang–Rhys factors, light, barriers and cross-sections. Cross-sections follow Alkauskas, Yan and Van de Walle (Phys. Rev. B 90, 075202), on each method's anharmonic curves. All take HSE06's electron–phonon coupling with the bands within 26 meV of the edge, uncorrected for the cell's charge, and a point charge's Sommerfeld factor at HSE06's harmonic mean mass. That analysis is by our own code. There is no spin–orbit coupling, dispersion term, vibrational entropy or narrowing of the gap by vibrations.", "lab_check": {"result": "This kind missed most of the marks that were set before it was compared with measurements. Only its levels passed. The figures are HSE06's, mostly for Si, Ge and GaN, and no gate oxide or silicon nitride was checked.", "levels": "Passed in HSE06 and DD-r²SCAN, and missed in the other two. 55 of 57 were found, and missed by 0.13 eV on average (10% of the gap), and by up to 0.67. DD-r²SCAN's missed by 0.13, HISS's by 0.18 and r²SCAN's by 0.28. Differences within a host missed by 0.14 eV, which is 90% of their mean size, though those over 0.2 eV had the right sign in 93% of pairs. The only three in oxides (Ga₂O₃ and ZnO) were all about 0.4 eV too shallow (34 to 71% of their depth). HSE06's gaps of GaN and AlN are 8% too narrow, and the other hybrids' 5 to 16% too wide. Oxides' gaps may be further off.", "relaxation_energies": "Missed. 20 were too large by 0.17 eV on average (53% of the measured mean), as an offset and not a factor, and the other hybrids' were larger still. In GaN about 0.07 eV of that comes from how the measured ones are defined. Changes within a host were good to 28%, and those over 0.1 eV had the right sign in 96% of pairs. Ten phonon energies were 37% too low, largely as they leave out the ions beyond the cell.", "light": "Missed. All 16 energies were too low, by 0.45 eV on average (17%; DD-r²SCAN's missed by 12% and HISS's by 11%) and by up to 1.3 in ZnO, though changes over 0.2 eV within a host all had the right sign. Ten widths in GaN were within 11% on average, but their order was unreliable.", "cross_sections": "Missed badly. 30 of 44 got a value. The 16 that release under three times their relaxation energy were off by a median factor of 10, and by up to 10⁵. The other 14 were off by a median factor of about 6,000, and by up to 10¹⁰ or more, nearly all too low, as were all 7 at attractive centres.", "barriers": "Missed. The cross-sections' own had a value for only 11, which missed by 0.02 eV on average, or as much as their size. Of the 16 classical barriers on the curves, 8 were under 0.1 eV, and the rest were 0.12 to 2.3 eV. So a high barrier or a small cross-section here doesn't show that the real capture is slow."}, "known_error": "A random sample, of 69 levels of 25 defects, was repeated in HSE06 in a cell about twice as large, at one k-point. In gaps over 2 eV the levels moved by 0.3% of the gap on average, the relaxation energies by 1.5% of their mean and the barriers by 5% of theirs. In narrower gaps those were 1.3%, 7% and 27%, the last mostly in a few cases. Cross-sections typically moved under twofold, but at worst by over 10⁵ (in Ge). By the later, fuller set of those repeats, about one in nine distances between the minima, and one in seven Huang–Rhys factors, moved by 10% or more. Searching 26 crossings in all coordinates changed their barriers by about 20% of their mean, and lowered 5 by over 0.1 eV. In a small cell, VASP's HSE06 repeated 172 sums of the two relaxation energies to 0.3% of their mean in the wider gaps, and to 0.5% in the narrower. In one more it ended in another electronic state, and was 55% higher. A barrier that rests on an extended curve is rough. Searching 61 defects again, with three times the random moves, found a lower state at 7 of their 183 stable charges (4%).", "definitions": "Q is the mass-weighted distance along the straight line from the higher charge's minimum (x = 0) to the lower's (x = 1). A charge's relaxation energy is its energy at the other's structure above its own minimum. Its phonon energy is from the cell's curvature along Q about that minimum, and its Huang–Rhys factor counts the phonons in its relaxation. A barrier on the curves is the least classical energy at which the two states meet, with the carrier at its band's edge. Tunnelling or a crossing off the line can make a real activation energy far lower, and a repulsive centre's field adds to it. Marcus's is (released − λ)²/4λ, for the mean relaxation energy λ, where the two are within twofold. A capture is inverted if it releases more than the final charge's relaxation energy. Light's energies are vertical ones, between the level and that band's edge. They're given where they lie in the gap and both charges keep the carrier on the defect, and don't show that it glows. A width is at half height, for a Gaussian. It takes one vibration along the line for all those in the cell, and so is narrower than they would give wherever soft and stiff ones both take part. A cross-section is for direct capture by many phonons alone, into one final structure, and is the coefficient over √(3kT/m), with the density-of-states mass. It leaves out capture through excited or hydrogen-like states, other vibrations, Auger capture and light, so a real one can be far larger. The carrier is taken to be in its band, though many oxides trap holes by themselves. A host's atom between the sites, with an empty site beside it, has sometimes just swung aside by about 1 Å, with its bonds whole. A small v is a vacancy.", "notes_with_values_in_HSE06_unless_they_name_another_method": ["In this host HSE06 traps a hole with no defect, about 0.24 eV from its band's edge. So a defect binds one only by as much as its level is deeper than that."], "band_gap_eV": {"HSE06": 4.21, "DD-r²SCAN": 5.54, "HISS": 5.39, "r²SCAN": 3.02}, "level_above_valence_band_eV": {"HSE06": 3.14, "DD-r²SCAN": 3.63, "HISS": 3.58, "r²SCAN": 2.38}, "distance_between_the_minima_u½Å": {"HSE06": 1.46, "DD-r²SCAN": 1.47, "HISS": 1.47, "r²SCAN": 1.45}, "longest_move_of_an_atom_Å": {"HSE06": 0.11, "DD-r²SCAN": 0.11, "HISS": 0.11, "r²SCAN": 0.11}, "part_of_each_relaxation_energy_from_ions_beyond_the_cell_eV": 0.3, "states": [{"charge": 1, "net_spin_μB": 2, "structure_in_HSE06": "One Mo lies on a 6-fold site of Ga, with 6 O at 1.94 to 2.11 Å.", "relaxation_energy_eV": {"HSE06": 0.98, "DD-r²SCAN": 1.04, "HISS": 1.07, "r²SCAN": 0.91}, "phonon_energy_meV": {"HSE06": 54, "DD-r²SCAN": 56, "HISS": 57, "r²SCAN": 51}, "Huang_Rhys_factor": {"HSE06": 16.0, "DD-r²SCAN": 17.0, "HISS": 17.0, "r²SCAN": 16.0}}, {"charge": 0, "net_spin_μB": 3, "structure_in_HSE06": "One Mo lies on a 6-fold site of Ga, with 6 O at 2.06 to 2.13 Å.", "relaxation_energy_eV": {"HSE06": 1.0, "DD-r²SCAN": 1.07, "HISS": 1.09, "r²SCAN": 0.89}, "phonon_energy_meV": {"HSE06": 52, "DD-r²SCAN": 53, "HISS": 54, "r²SCAN": 49}, "Huang_Rhys_factor": {"HSE06": 17.0, "DD-r²SCAN": 18.0, "HISS": 18.0, "r²SCAN": 16.0}}], "electron_capture": {"reaction": "Mo_Ga(+1) + e⁻ → Mo_Ga(0)", "centre": "attractive", "energy_released_eV": {"HSE06": 1.07, "DD-r²SCAN": 1.91, "HISS": 1.81, "r²SCAN": 0.64}, "barrier_rests_on_an_extended_curve_in": "HSE06", "barrier_on_the_curves_eV": {"HSE06": 0.0, "r²SCAN": 0.02}, "Marcus's_barrier_eV": {"HSE06": 0.0, "DD-r²SCAN": 0.18, "HISS": 0.12, "r²SCAN": 0.02}, "emitted_light_eV": {"HSE06": 0.06, "DD-r²SCAN": 0.85, "HISS": 0.72}, "its_width_at_0_K_eV": {"DD-r²SCAN": 0.61}, "absorbed_light_that_frees_the_carrier_eV": {"HSE06": 2.05, "DD-r²SCAN": 2.95, "HISS": 2.88, "r²SCAN": 1.55}, "doubts_on_the_cross_section": "An attractive centre often captures much faster through its hydrogen-like states.", "direct_multiphonon_cross_section_at_300_K_cm²": {"HSE06": 7e-15, "DD-r²SCAN": 2.2e-16, "HISS": 6e-16, "r²SCAN": 3.8e-15}, "its_range_among_the_hybrids_in_decades": 1.5, "in_HSE06": {"coupling_eV_per_u½Å": 0.019, "coupling_taken_at": "Mo_Ga(0)", "Sommerfeld_factor_at_300_K": 7.7, "coefficient_at_300_K_cm³_per_s": 1.6e-07, "cross_section_cm²": {"150 K": 1.5e-14, "450 K": 4.3e-15}, "its_activation_energy_near_300_K_eV": -0.03}}, "hole_capture": {"reaction": "Mo_Ga(0) + h⁺ → Mo_Ga(+1)", "centre": "neutral", "energy_released_eV": {"HSE06": 3.14, "DD-r²SCAN": 3.63, "HISS": 3.58, "r²SCAN": 2.38}, "barrier_rests_on_an_extended_curve_in": "HSE06, DD-r²SCAN, HISS and r²SCAN", "Marcus's_barrier_eV": {"HSE06": 1.17, "DD-r²SCAN": 1.57, "HISS": 1.45, "r²SCAN": 0.61}, "emitted_light_eV": {"HSE06": 2.16, "DD-r²SCAN": 2.59, "HISS": 2.51, "r²SCAN": 1.47}, "its_width_at_0_K_eV": {"HSE06": 0.55, "DD-r²SCAN": 0.57, "HISS": 0.58, "r²SCAN": 0.53}, "absorbed_light_that_frees_the_carrier_eV": {"HSE06": 4.14, "DD-r²SCAN": 4.7, "HISS": 4.67}, "doubts_on_the_cross_section": "In HSE06 the capture releases over three times its relaxation energy, where one vibration gives far too little, and other routes usually take over.", "direct_multiphonon_cross_section_at_300_K_cm²": {"HSE06": "under 1e-24", "DD-r²SCAN": "under 1e-24", "HISS": "under 1e-24", "r²SCAN": 5.2e-22}, "in_HSE06": {"coupling_eV_per_u½Å": 0.0031, "coupling_taken_at": "Mo_Ga(+1)", "Sommerfeld_factor_at_300_K": 1.0}}, "agreement_between_methods": {"the_level_lies": {"in the gap's upper half": "HSE06, DD-r²SCAN, HISS and r²SCAN"}, "the_lower_barrier_on_the_curves_is": {"the electron's": "HSE06, DD-r²SCAN, HISS and r²SCAN"}, "the_electron's_capture_is": {"inverted": "HSE06, DD-r²SCAN and HISS", "not inverted": "r²SCAN"}, "the_hole's_capture_is": {"inverted": "HSE06, DD-r²SCAN, HISS and r²SCAN"}, "range_of_λ_among_the_hybrids_as_percent_of_its_mean": 9}, "atoms_in_HSE06": {"orbital_that_takes_the_carrier": "By Löwdin's projections at x = 0.5 and one k-point, which can make like atoms differ, it has 76% on Mo1 (mostly d), 7% on O1 (mostly p) and 6% on O2 (mostly p), and 0% on the half of the atoms that is furthest from the defect.", "bonds_and_near_distances_that_change_most_Å_from_+1_to_0": ["O1–Mo1 1.937 → 2.070", "O1–Ga1 2.024 → 1.926", "O2–Mo1 1.969 → 2.064", "O3–Mo1 2.029 → 2.095", "O3–Ga2 2.144 → 2.081", "Ga3–O2 1.874 → 1.820"], "columns": "atom | place at x = 0, in Å from the defect's middle | move to x = 1, in Å | moments at x = 0 and 1, in μB | Bader charges likewise", "nearest_atoms": ["Mo1 | 0.00 0.00 0.00 | 0.01 0.03 0.03 | 1.62 2.45 | 2.39 1.97", "O1 | 0.32 -1.50 -1.18 | 0.05 -0.10 -0.02 | 0.03 0.07 | -1.26 -1.32", "O2 | -1.94 0.04 -0.35 | -0.07 -0.02 -0.06 | 0.04 0.08 | -1.28 -1.33", "O3 | 1.92 0.01 0.65 | 0.07 0.01 0.07 | 0.03 0.05 | -1.32 -1.34", "O4 | 0.34 1.60 -1.21 | 0.03 0.05 0.00 | 0.08 0.07 | -1.30 -1.32", "O5 | -0.16 1.55 1.39 | 0.03 0.08 0.04 | 0.03 0.04 | -1.33 -1.34", "O6 | -0.15 -1.55 1.42 | 0.02 -0.03 0.01 | 0.04 0.04 | -1.32 -1.34", "Ga1 | 0.01 -3.09 0.03 | 0.01 0.03 -0.04 | 0.02 0.02 | 2.05 2.05", "Ga3 | -2.93 -1.52 -0.63 | 0.00 0.00 -0.02 | 0.01 0.01 | 1.98 1.98"]}, "curves_in_HSE06": {"columns": "x | Q in u½Å | the cell's energy in eV above its own minimum, of Mo_Ga(+1) | of Mo_Ga(0). Brackets mark a point that the curve leaves out, as one charge's electrons are changing their state there or before it, and a dash one that wasn't obtained.", "points": ["-1.76 | -2.58 | 2.614 | –", "-1.32 | -1.93 | 1.413 | –", "-0.88 | -1.29 | 0.612 | (2.059)", "-0.44 | -0.64 | 0.148 | (1.460)", "0.00 | 0.00 | 0.000 | 0.707", "0.25 | 0.37 | 0.045 | 0.394", "0.50 | 0.73 | 0.179 | 0.174", "0.75 | 1.10 | 0.394 | 0.043", "1.00 | 1.46 | 0.680 | 0.000", "1.45 | 2.12 | (1.356) | 0.136", "1.95 | 2.85 | (2.367) | 0.593", "2.47 | 3.61 | – | 1.393", "3.02 | 4.42 | – | 2.593"]}, "host_crystal": {"primitive_cell_Å": ["0.0000 3.0398 0.0000", "-1.3888 0.0000 5.6410", "6.1283 -1.5199 0.0022"], "supercell_matrix": [[-2, -2, -1], [-4, 1, 0], [1, -1, -2]], "nearest_image_Å": 12.6, "means_over_directions_in_r²SCAN": {"optical_permittivity": 3.78, "static_permittivity": 11.0, "mean_longitudinal_optical_phonon_meV": 80}, "masses_of_one_band_and_valley_in_HSE06": {"electron": {"density_of_states": 0.27, "harmonic_mean": 0.27}, "hole": {"density_of_states": 3.7, "harmonic_mean": 3.6}}}, "run_times": ["HSE06 relaxation and search for lower electronic states in our DFT code, 3 runs (170 atoms): 724 to 4,318 s each on 32 vCPUs (AMD EPYC, Intel Xeon).", "HSE06 in our DFT code: both charges' relaxations, the points of both curves, and the searches for lower electronic states (170 atoms): 310 s on one H100.", "HSE06 relaxation of the perfect supercell, and band edges in the primitive cell, in our DFT code (170 atoms): 19 s on one H200.", "HSE06 electron–phonon couplings with the band edges in our DFT code (170 atoms): 228 s on one H100.", "DD-r²SCAN in our DFT code: both charges' relaxations, the points of both curves, and the searches for lower electronic states (170 atoms): 395 s on one H100.", "DD-r²SCAN relaxation of the perfect supercell, and band edges in the primitive cell, in our DFT code (170 atoms): 17 s on one H200.", "HISS in our DFT code: both charges' relaxations, the points of both curves, and the searches for lower electronic states (170 atoms): 389 s on one H100.", "HISS relaxation of the perfect supercell, and band edges in the primitive cell, in our DFT code (170 atoms): 51 s on one H200.", "r²SCAN in our DFT code: both charges' relaxations, the points of both curves, and the searches for lower electronic states (170 atoms): 1,542 s on 32 vCPUs (AMD EPYC 9755).", "r²SCAN relaxation of the perfect supercell, and band edges in the primitive cell, in our DFT code (170 atoms): 20 s on 32 vCPUs (AMD EPYC)."]}